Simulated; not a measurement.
{"formula": "Sr2YCu2GaO7", "space_group": "Ima2", "property": "electric field gradients and quadrupole couplings", "method": {"name": "r²SCAN", "program": "dft", "known_error": "In our tests on 74 crystals, none a known magnet or with a U, 83 quadrupole couplings lay typically 10% from the measured ones, but small ones can be far off, and in four salts with nearly degenerate d orbitals Fe's Mössbauer splittings were mostly 1.6 to 3 times too large."}, "notes": ["The gradients are for atoms at rest. Vzz is the tensor's principal value of largest size. A coupling is the size of eQVzz/h, for the isotope's tabulated quadrupole moment Q (Stone, IAEA, INDC(NDS)-0833, 2021). A site's number counts its element's sites in the structure's order.", "The gradients are those of the magnetic state, whose order, uneven filling of the orbitals or slight distortion can give a site a gradient or an asymmetry that the structure's symmetry forbids. Where it makes a site's atoms differ, the largest is given. An NQR line leaves out the hyperfine field of that order, which would split it.", "The remaining notes are on the crystal's structure and ground state.", "r²SCAN can choose the wrong magnetic order, or give one to a crystal that really has none."], "caution": "Some of these results are doubtful; see the notes after them.", "structure": {"cell": {"a": 22.901, "b": 5.462, "c": 5.369}, "sites": [["Sr", "8c", 0.1508, 0.0151, 0], ["Y", "4a", 0, 0, 0.0025], ["Cu", "8c", 0.0713, 0.5007, 0.0029], ["Ga", "4b", 0.25, 0.5699, 0.96], ["O", "4b", 0.25, 0.617, 0.6096], ["O", "8c", 0.062, 0.2466, 0.2497], ["O", "8c", 0.0644, 0.7474, 0.2556], ["O", "8c", 0.176, 0.0416, 0.5241]], "relaxed_in": "r²SCAN", "starting_structure": "a calculated one from the Materials Project"}, "values": {"sites": {"Sr": {"Vzz_1e21_V_per_m2": -3.18, "asymmetry": 0.55, "isotope": "87Sr", "quadrupole_coupling_size_MHz": 23.5, "highest_NQR_line_MHz": 3.82}, "Y": {"Vzz_1e21_V_per_m2": -2.7, "asymmetry": 0.16}, "Cu": {"Vzz_1e21_V_per_m2": -6.52, "asymmetry": 0.05, "Vzz_axis": "along a", "isotope": "63Cu", "quadrupole_coupling_size_MHz": 34.7, "highest_NQR_line_MHz": 17.3}, "Ga": {"Vzz_1e21_V_per_m2": -9.34, "asymmetry": 0.21, "isotope": "69Ga", "quadrupole_coupling_size_MHz": 38.6, "highest_NQR_line_MHz": 19.4}, "O1": {"Vzz_1e21_V_per_m2": 6.79, "asymmetry": 0.86, "isotope": "17O", "quadrupole_coupling_size_MHz": 4.21, "highest_NQR_line_MHz": 1.14}, "O2": {"Vzz_1e21_V_per_m2": 9.97, "asymmetry": 0.21, "isotope": "17O", "quadrupole_coupling_size_MHz": 6.17, "highest_NQR_line_MHz": 1.84}, "O3": {"Vzz_1e21_V_per_m2": 10.1, "asymmetry": 0.23, "isotope": "17O", "quadrupole_coupling_size_MHz": 6.26, "highest_NQR_line_MHz": 1.86}, "O4": {"Vzz_1e21_V_per_m2": 7.27, "asymmetry": 0.16, "isotope": "17O", "quadrupole_coupling_size_MHz": 4.5, "highest_NQR_line_MHz": 1.34}}}, "ground_state": {"method": "r²SCAN", "program": "dft", "energy_above_hull_meV_per_atom": 0, "magnetic_order": "antiferromagnetic"}, "notes_on_the_results": {"notes": ["Among the atoms of Cu, Vzz lies along 4 different directions.", "By Löwdin's projections, Cu's d orbitals hold 9.33 electrons, and dxy + dx²−y² − (dxz + dyz)/2 − dz² is −0.49, with z along the axis of Vzz. These counts move charge from anions to cations, so they compare only between sites with like neighbours, and to about 0.03 electron. A positive imbalance makes Vzz more positive, but uneven p orbitals, which aren't counted, often outweigh it.", "Where the asymmetry is near 1, Vzz's sign and axis say little.", "The remaining notes are on the crystal's structure and ground state.", "Without a U, the gap in r²SCAN of a compound with moments on an open d shell can be several times too narrow."]}, "run_times": {"this_property": ["r²SCAN single point with electric field gradients (26 atoms, 147 k-points, spin-polarised): 80 s on 16 vCPUs (AMD EPYC).", "r²SCAN single point (26 atoms, 147 k-points, spin-polarised): 80 s on 16 vCPUs (AMD EPYC).", "Together these used 43 vCPU-minutes."]}}